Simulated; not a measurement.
{"formula": "Na6Mn3Cl14", "space_group": "P3", "property": "magnetic ground state among collinear orders", "method": {"name": "r²SCAN+U+rVV10 (U = 1.7 eV on Mn)", "program": "dft", "known_error": "On oxides and halides with a U in our tests, it told rightly whether a magnet has a net moment or is an antiferromagnet in 158 of 184, missed measured ordered moments by 0.3 μB on average, and gave an order to 10 of 11 that really have none. Its competing phases and elements may have used any of our builds. Put on one zero, their energies agreed within 0.13 meV per atom in nine of ten, but about one magnetic run in fifty ended in another state."}, "notes": ["The moments are spins alone, and a site's is that within a sphere whose radius is about 0.4 of its atom's shortest bond.", "A label such as Mn1 counts that element's sites, in the structure's order.", "In our tests on five chlorides and bromides, the gap in r²SCAN with a U was up to 1.5 eV too narrow."], "caution": "Some of these results are doubtful; see the notes after them.", "structure": {"cell": {"a": 10.141, "c": 6.403}, "sites": [["Na", "3d", 0.059, 0.4642, 0], ["Na", "3d", 0.2467, 0.21, 0.4954], ["Mn", "1a", 0, 0, 0.0757], ["Mn", "1b", "1/3", "2/3", 0.5878], ["Mn", "1c", "2/3", "1/3", 0.5121], ["Cl", "1a", 0, 0, 0.7109], ["Cl", "1b", "1/3", "2/3", 0.2223], ["Cl", "3d", 0.0376, 0.2275, 0.2351], ["Cl", "3d", 0.1601, 0.7269, 0.756], ["Cl", "3d", 0.4616, 0.1818, 0.7209], ["Cl", "3d", 0.5134, 0.3843, 0.3017]], "relaxed_in": "r²SCAN+U+rVV10 (U = 1.7 eV on Mn)", "starting_structure": "a calculated one from the Alexandria database"}, "values": {"magnetic_order": "ferromagnetic", "kind_of_order_is_decided_in_this_method": false, "net_moment_μB_per_formula_unit": 13.0, "magnetisation_T": 0.27, "site_moments_μB": {"Mn1": 4.31, "Mn2": 4.32, "Mn3": 3.17, "Cl3": 0.04, "Cl4": 0.03, "Cl5": -0.06, "Cl6": -0.05}, "list_of_orders": [{"order": "spins opposed in none of the Mn2–Mn3 pairs at 5.88 Å, none of the Mn1–Mn1 pairs at 6.40 Å and all of the Mn1–Mn3 pairs at 6.49 Å", "energy_meV_per_magnetic_atom": -0.1}, {"order": "parallel spins", "energy_meV_per_magnetic_atom": 0}, {"order": "spins opposed in all of the Mn2–Mn3 pairs at 5.88 Å, all of the Mn1–Mn1 pairs at 6.40 Å and all of the Mn1–Mn3 pairs at 6.49 Å", "energy_meV_per_magnetic_atom": 0.0}]}, "ground_state": {"method": "r²SCAN+U+rVV10", "program": "dft", "energy_above_hull_meV_per_atom": 43}, "notes_on_the_results": {"notes": ["By their coarse meshes of k-points, the list's energies can be several meV off.", "The lowest orders that were compared lie within 1 meV per magnetic atom of each other, so in this method the crystal would order only below about 10 K, if at all, unless other pairs of spins couple more strongly.", "The magnetic order is undecided, since the lowest states are too close to rank with confidence. One of them has a net moment of 3.0 μB per formula unit, and the values are for another.", "No state is clearly lower than this one, of those found from 16 collinear starts. The list's distances and energies, per Mn, are from rougher runs with fewer k-points, on the structure relaxed from parallel spins. With the full k-points, and relaxed only where that promised a gain, the best other state lies 0.1 meV per Mn lower. That is so slight that parallel spins are shown by convention. The gap depends on the order: in r²SCAN+U+rVV10 and on the same k-points, another state, with a net moment of 3.0 μB per formula unit, has a gap that is 0.06 eV wider. The list leaves out further states, from +0.1 up."]}}